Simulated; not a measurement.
{"formula": "Ta3S4", "space_group": "P6_3/m", "property": "orbital make-up of the electronic states", "method": {"name": "r²SCAN, with Löwdin's projections of the states", "program": "our DFT code", "known_error": "In our tests on 61 crystals, our DFT code and VASP agreed within 0.05 eV on a centre and 1 point on a share nine times in ten, but another choice of orbitals often changes a share by 10 to 60% of itself, and typically moves a centre by 0.1 eV, or by 0.3 for an early metal's d and 0.7 for a metal's p."}, "notes": ["Our DFT code projects the states on free atoms' orbitals, made orthogonal by Löwdin's method, and our own script averages over energy, so counts and shares are approximate.", "A shell's centre is the mean energy of the middle 80% of its filled states, over all its element's atoms, and its marks are the means around their 10% and 90% points. Its count includes its share of the bonds, so a formally empty shell has one too.", "Energies are from the Fermi level, and states are counted down to −17 eV. A shell may have gaps between its marks, so its centre is a mean and needn't be a level. Weight in a distant band can pull a mark far out, and the centre too.", "Densities of states are of both spins, and are converged to about 5%, except beside narrow peaks and in dips. Those at the Fermi level are averaged over about 0.1 eV, so beside a steep edge they take in its tail.", "The rest of the states lies in shells that aren't named, such as most elements' outer s, or in no orbital, as between the atoms. Most metals' empty p shells aren't projected on, so their neighbours' counts and shares take in part of that weight.", "These states are calculated without spin–orbit coupling, which would split Ta 5d."], "values": {"filled_shells": {"Ta 5d": {"electrons_per_atom": 4.1, "centre_eV": -3.35, "lower_mark_eV": null, "upper_mark_eV": -0.4}, "S 3p": {"electrons_per_atom": 4.4, "centre_eV": -4.84, "lower_mark_eV": -7.1, "upper_mark_eV": -2.7}}, "states_at_the_fermi_level_per_eV_per_atom": 0.44, "mean_states_per_eV_per_atom_in_ranges_from_the_fermi_level": {"−1.5 to 0 eV": 0.45, "−0.3 to 0 eV": 0.52, "0 to 0.3 eV": 0.26, "0 to 1.5 eV": 0.24}, "shares_at_the_fermi_level_percent": {"Ta 5d": 78, "S 3p": 18, "the rest": 4}, "states_at_the_fermi_level_per_eV_per_atom_of_its_element": {"Ta 5d": 0.8, "S 3p": 0.14}}, "structure": {"cell": {"a": 9.634, "c": 3.34}, "sites": [["Ta", "6h", 0.4846, 0.1099, 0.25], ["S", "2c", "1/3", "2/3", 0.25], ["S", "6h", 0.3461, 0.2851, 0.25]], "relaxed_in": "r²SCAN", "starting_structure": "a calculated one from the Open Quantum Materials Database"}, "ground_state": {"method": "r²SCAN", "program": "our DFT code", "energy_above_hull_meV_per_atom": 21, "magnetic_order": "none"}, "notes_on_the_results": {"notes": ["Part of Ta 5d lies far down, among the s bands, which pull its lower mark down to −9.6 eV, so that isn't given as a value.", "Within 1.5 eV of the Fermi level the density of states, per eV and atom and averaged over about 0.1 eV, is highest (0.82) at the upper end of that range. Within 1.5 eV of the Fermi level it is lowest (0.10) at +0.80 eV."]}, "run_times": {"this_property": ["Our DFT code, r²SCAN single point with density of states (14 atoms, 275 k-points, 1,280-point k-mesh for the density of states): 18 s on 16 vCPUs (AMD EPYC)."]}}